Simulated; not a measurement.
{"formula": "K2AuNbSe4", "space_group": "Fddd", "property": "Bader charges", "method": {"name": "r²SCAN+rVV10, with Bader's analysis of the density", "program": "our DFT code", "known_error": "In our tests on over 100 crystals, our DFT code's and VASP's mean charges of an element differed by 0.01 e in the median, and by about 0.3 e at most, in perchlorates, where our DFT code's match a calculation with all the electrons."}, "notes": ["A Bader charge is not an oxidation state: in a salt it's usually smaller, and in an alloy it also counts how the atoms share the space.", "Our own script averages the atoms' charges, and gives any maximum of the density on a bond between two like atoms of a non-metal or metalloid to those atoms.", "The values leave out spin–orbit coupling.", "The remaining notes are on the crystal's structure and ground state.", "The gap in r²SCAN+rVV10 is typically 20 to 30% too narrow, by our tests."], "structure": {"origin_choice": 2, "cell": {"a": 5.932, "b": 13.475, "c": 23.444}, "sites": [["K", "16g", 0.125, 0.125, 0.4423], ["Au", "8a", 0.125, 0.125, 0.125], ["Nb", "8b", 0.125, 0.125, 0.625], ["Se", "32h", 0.0986, 0.2674, 0.9357]], "relaxed_in": "r²SCAN+rVV10", "starting_structure": "a calculated one from the Open Quantum Materials Database"}, "values": {"mean_charges_e": {"K": 0.83, "Au": -0.13, "Nb": 1.63, "Se": -0.79}, "mean_basin_volumes_Å3": {"K": 22.4, "Au": 26.6, "Nb": 15.1, "Se": 36.9}}, "ground_state": {"method": "r²SCAN+rVV10", "program": "our DFT code", "energy_above_hull_meV_per_atom": 10, "magnetic_order": "none"}, "run_times": {"this_property": ["Our DFT code, r²SCAN+rVV10 single point with Bader charges (16 atoms, 120 k-points): 18 s on 16 vCPUs (Intel Xeon)."]}}